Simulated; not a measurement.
{"material": "amorphous Si₆₄P₁₈Ti₁₈ oxide", "family": "silicate glasses and oxynitrides", "design": {"base": "Si", "second": "P", "second_percent": 18, "third": "Ti", "third_percent": 18, "fourth": null, "fourth_percent": 0, "nitrogen": 0}, "nominal_atomic_percent": {"O": 67.64, "P": 5.83, "Si": 20.71, "Ti": 5.83}, "method": "One cell of this glass, which learned potentials quenched from the melt and DFT then relaxed. One cell's values scatter about the glass's. Springs kept the hot anions from pairing. So fast a quench leaves more disorder than a real glass has, and the composition may really crystallise or unmix. VASP then calculated the cells in r²SCAN+rVV10 at one k-point, without spin. A cell counts as relaxed if no force is over 0.15 eV/Å. A learned potential proposes how the ions follow a strain or a field, and directions in which it slides are pinned. That can leave one cell's modulus a fifth too high. The moduli are Voigt's averages, an upper bound. Neighbours are counted within 1.32 times the cation's usual distance to its three nearest anions, and their means are over the cations. The mean bond length averages each kind of bond's median. The formation energy is from the elements' crystals and molecules, whose runs had their own cutoff and k-meshes, with no correction. The electrons' responses are plain r²SCAN's. The spectrum is of independent electrons on a finer mesh, with the empty bands raised by HSE06's shift. Tauc's line is fitted where α is 30,000 to 200,000 per cm, and no gap is given where it ends well below the cells' lowest transitions. The index is at 633 nm, from ε∞ in a finite field, with that spectrum's dispersion.", "check_against_measurements": {"summary": "Against measurements on dense films and bulk glasses of oxides and oxynitrides, this method's mean error, and its root-mean-square error in a change, were: density 1% low and 5% (45 cases); Young's modulus 18% low and 21% (29 cases); index 1% high and 3% (34 cases); dielectric constant κ 3% low and 37% (76 cases); Tauc gap 13% low and 23% (31 cases, and 1 with no value). Over amorphous materials of all sorts, they were 1% high and 2% for 50 bond lengths, and 1% high and 13% for 53 coordination numbers. No formation energy or thermal conductivity was compared.", "properties": {"density": {"bar": "met", "least_change_taken_as_resolved": "12%"}, "Young's modulus": {"bar": "missed, with an error in a change of 21% (23% among films), against a bar of 11% and 64% for predicting no change", "least_change_taken_as_resolved": "26%"}, "refractive index": {"bar": "missed, with an error in a change of 4.1% among films, against a bar of 3.5% and 19% for predicting no change", "least_change_taken_as_resolved": "7%"}, "dielectric constant κ": {"bar": "missed, with an error in a change of 37% (45% among films), against a bar of 15% and 90% for predicting no change", "least_change_taken_as_resolved": "57%"}, "Tauc gap": {"bar": "missed, with an error in a change of 23%, against a bar of 9% and 39% for predicting no change", "least_change_taken_as_resolved": "26%"}, "mean bond length": {"bar": "missed, with an error in a change of 2.7% among films, against a bar of 2% and 22% for predicting no change", "least_change_taken_as_resolved": "4%"}, "mean coordination number": {"bar": "missed, with an error in a change of 13% (15% among films), against a bar of 10% and 69% for predicting no change", "least_change_taken_as_resolved": "17%"}}}, "atoms_in_the_cell": {"O": 69, "P": 6, "Si": 21, "Ti": 6}, "density_g_per_cm3": 2.507, "youngs_modulus_gpa": 69.856, "mean_coordination": 4.212, "mean_bond_length_angstrom": 1.668, "formation_energy_ev_per_atom": -2.887, "static_dielectric_constant": 5.561, "refractive_index": 1.606, "tauc_gap_ev": 4.496, "bulk_modulus_gpa": 51.819, "shear_modulus_gpa": 27.388, "electronic_dielectric_constant": 2.523, "hse06_gap_between_levels_at_gamma_ev": 4.217, "failures": [], "structure_from_the_learned_potential": {"cubic_cell_side_angstrom": 11.277, "positions_angstrom": {"O": [[8.041, 8.145, 9.01], [6.484, 6.084, 7.414], [4.883, 1.055, 3.158], [1.93, 6.626, 4.555], [6.111, 10.25, 2.344], [8.79, 6.041, 6.433], [0.284, 2.33, 4.204], [9.887, 5.073, 0.772], [8.75, 7.012, 3.84], [7.44, 2.276, 2.332], [6.105, 7.124, 10.315], [0.458, 0.893, 1.976], [3.089, 9.328, 10.017], [6.265, 9.522, 10.258], [5.843, 4.624, 9.667], [6.731, 5.323, 5.09], [11.218, 10.894, 4.136], [4.303, 6.105, 3.558], [1.749, 0.101, 6.687], [0.405, 4.679, 5.016], [5.585, 3.951, 3.258], [9.918, 3.094, 5.842], [4.02, 2.434, 5.169], [2.688, 9.055, 5.837], [5.243, 2.187, 0.809], [8.188, 1.458, 7.124], [10.976, 9.75, 1.003], [2.214, 7.659, 0.58], [7.517, 2.841, 4.757], [2.317, 0.766, 3.861], [9.447, 7.6, 1.487], [2.725, 3.527, 3.12], [3.375, 4.643, 5.856], [2.031, 10.458, 0.751], [9.199, 9.967, 2.825], [11.241, 6.24, 3.089], [11.192, 3.331, 10.311], [7.708, 3.935, 7.037], [4.065, 2.784, 9.795], [3.917, 10.495, 7.903], [7.238, 8.19, 5.954], [11.203, 0.657, 10.764], [2.693, 2.311, 0.67], [4.223, 8.922, 3.529], [4.222, 0.324, 10.573], [5.482, 5.523, 0.876], [7.655, 4.978, 2.596], [10.937, 7.096, 5.47], [2.174, 0.558, 9.196], [7.96, 11.107, 9.202], [0.089, 1.638, 8.281], [4.307, 9.085, 1.082], [2.38, 2.546, 7.33], [8.573, 9.644, 0.189], [0.951, 5.622, 10.803], [6.58, 2.125, 9.124], [8.924, 0.579, 4.485], [9.558, 9.473, 5.233], [4.148, 11.174, 5.465], [3.661, 6.116, 10.249], [0.69, 3.758, 1.457], [9.163, 2.046, 9.568], [5.64, 8.352, 8.19], [7.07, 0.418, 0.331], [4.945, 3.319, 7.473], [2.888, 5.041, 1.11], [6.072, 7.757, 2.333], [4.7, 7.389, 5.966], [9.777, 4.046, 3.492]], "P": [[9.641, 10.603, 4.212], [0.456, 6.247, 4.534], [10.671, 3.538, 4.562], [5.226, 9.054, 2.347], [6.642, 8.263, 9.404], [7.432, 5.342, 6.414]], "Si": [[7.516, 10.52, 10.65], [0.758, 0.893, 3.551], [5.414, 3.218, 9.013], [6.057, 7.573, 6.816], [8.33, 2.694, 6.118], [1.577, 1.227, 7.849], [2.402, 6.136, 0.019], [3.628, 3.217, 6.574], [9.514, 9.205, 1.4], [2.857, 9.123, 0.328], [5.231, 5.799, 10.569], [4.025, 1.862, 11.117], [3.854, 1.006, 4.334], [10.747, 1.883, 9.778], [3.406, 10.798, 9.412], [2.282, 3.608, 1.569], [11.244, 4.467, 0.176], [7.957, 1.372, 8.741], [3.109, 10.477, 6.482], [0.523, 11.106, 0.754], [7.202, 3.523, 3.324]], "Ti": [[3.964, 4.369, 4.123], [8.976, 7.674, 5.404], [9.469, 5.996, 2.345], [5.92, 5.883, 2.552], [6.23, 1.039, 1.823], [3.454, 7.769, 4.791]]}}, "structure_relaxed_by_dft": {"cubic_cell_side_angstrom": 11.28, "positions_angstrom": {"O": [[8.04, 8.126, 9.033], [6.493, 6.078, 7.406], [4.877, 1.072, 3.152], [1.932, 6.615, 4.527], [6.107, 10.252, 2.369], [8.801, 6.041, 6.43], [0.266, 2.35, 4.173], [9.886, 5.077, 0.779], [8.741, 7.006, 3.849], [7.456, 2.27, 2.326], [6.092, 7.125, 10.316], [0.461, 0.894, 1.967], [3.108, 9.33, 10.026], [6.262, 9.512, 10.266], [5.852, 4.622, 9.677], [6.745, 5.319, 5.085], [11.219, 10.908, 4.139], [4.315, 6.108, 3.546], [1.756, 0.103, 6.691], [0.396, 4.691, 4.998], [5.585, 3.943, 3.267], [9.922, 3.102, 5.829], [4.024, 2.427, 5.184], [2.685, 9.047, 5.845], [5.252, 2.207, 0.818], [8.214, 1.462, 7.131], [10.985, 9.744, 1.001], [2.23, 7.656, 0.591], [7.516, 2.837, 4.758], [2.311, 0.783, 3.866], [9.426, 7.602, 1.49], [2.727, 3.523, 3.129], [3.376, 4.653, 5.851], [2.036, 10.457, 0.757], [9.218, 9.966, 2.833], [11.235, 6.245, 3.07], [11.184, 3.323, 10.33], [7.717, 3.942, 7.03], [4.07, 2.785, 9.8], [3.927, 10.502, 7.903], [7.244, 8.193, 5.96], [11.207, 0.646, 10.758], [2.696, 2.307, 0.674], [4.221, 8.914, 3.539], [4.236, 0.329, 10.578], [5.478, 5.526, 0.885], [7.649, 4.972, 2.581], [10.945, 7.107, 5.447], [2.184, 0.554, 9.202], [7.942, 11.1, 9.203], [0.093, 1.644, 8.287], [4.312, 9.093, 1.098], [2.387, 2.549, 7.334], [8.57, 9.663, 0.203], [0.952, 5.618, 10.816], [6.578, 2.118, 9.111], [8.927, 0.583, 4.475], [9.559, 9.491, 5.238], [4.144, 11.16, 5.448], [3.66, 6.106, 10.252], [0.689, 3.763, 1.468], [9.162, 2.025, 9.579], [5.649, 8.349, 8.196], [7.046, 0.421, 0.326], [4.949, 3.337, 7.475], [2.894, 5.038, 1.118], [6.069, 7.763, 2.34], [4.705, 7.376, 5.964], [9.758, 4.067, 3.499]], "P": [[9.647, 10.611, 4.212], [0.454, 6.255, 4.51], [10.669, 3.552, 4.552], [5.225, 9.058, 2.36], [6.64, 8.256, 9.416], [7.445, 5.346, 6.407]], "Si": [[7.506, 10.522, 10.658], [0.753, 0.905, 3.544], [5.418, 3.22, 9.014], [6.06, 7.571, 6.819], [8.336, 2.693, 6.116], [1.583, 1.23, 7.856], [2.403, 6.133, 0.025], [3.63, 3.227, 6.576], [9.521, 9.207, 1.402], [2.865, 9.123, 0.333], [5.23, 5.795, 10.577], [4.034, 1.867, 11.128], [3.852, 1.012, 4.337], [10.748, 1.88, 9.784], [3.421, 10.801, 9.418], [2.282, 3.605, 1.576], [11.244, 4.467, 0.183], [7.958, 1.364, 8.743], [3.112, 10.477, 6.483], [0.526, 11.106, 0.748], [7.205, 3.516, 3.32]], "Ti": [[3.968, 4.385, 4.119], [8.984, 7.683, 5.406], [9.455, 5.99, 2.342], [5.931, 5.898, 2.555], [6.227, 1.046, 1.83], [3.446, 7.768, 4.803]]}}, "run_times": ["melt and quench on the learned potential PET-MAD-S 1.6 (with VASP's single points, to correct its pressure), 6 runs (99 to 102 atoms): 9,330 to 10,462 s each on 4 vCPUs (AMD EPYC).", "r²SCAN+rVV10 relaxation in VASP, 6 runs (99 to 102 atoms): 306 to 1,167 s each on 16 vCPUs (AMD EPYC, Intel Xeon).", "r²SCAN response to a field in VASP, 4 runs (102 atoms): 1,128 to 3,416 s each on 16 vCPUs (AMD EPYC, Intel Xeon).", "r²SCAN response to a field in VASP (again, by damped steps, as the Born charges had missed their sum rule), 3 runs (102 atoms): 1,083 to 2,686 s each on 16 vCPUs (AMD EPYC, Intel Xeon).", "r²SCAN+rVV10 force constants in VASP, 4 runs (102 atoms): 503 to 1,315 s each on 16 vCPUs (AMD EPYC, Intel Xeon).", "r²SCAN+rVV10 elastic constants in VASP, 6 runs (99 to 102 atoms): 741 to 1,839 s each on 16 vCPUs (AMD EPYC, Intel Xeon).", "HSE06 levels in VASP, 4 runs (102 atoms): 218 to 274 s each on 16 vCPUs (AMD EPYC, Intel Xeon).", "r²SCAN optical spectrum in VASP, 4 runs (102 atoms): 415 to 1,952 s each on 16 vCPUs (AMD EPYC, Intel Xeon)."]}